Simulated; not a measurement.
{"formula": "NiIr2F9", "space_group": "P321", "property": "magnetic ground state among collinear orders", "method": {"name": "r²SCAN+U (U = 2.4 eV on Ni)", "program": "The DFT code, and the DFT code for spin–orbit coupling, in r²SCAN's locally collinear form", "known_error": "On oxides and halides with a U in our tests, it told rightly whether a magnet has a net moment or is an antiferromagnet in 158 of 184, missed measured ordered moments by 0.3 μB on average, and gave an order to 10 of 11 that really have none. Its competing phases and elements may have used any of our builds. Put on one zero, their energies agreed within 0.13 meV per atom in nine of ten, but about one magnetic run in fifty ended in another state."}, "notes": ["The moments are spins alone, and a site's is that within a sphere whose radius is about 0.4 of its atom's shortest bond.", "A label such as F1 counts that element's sites, in the structure's order.", "The values with spin–orbit coupling rest on a further run, with no atom moved and the spins started along c. All the others leave it out.", "The polarisation is averaged over about 0.1 eV.", "The ground state's two gaps alone don't show whether spin–orbit coupling has inverted the bands."], "caution": "Some of these results are doubtful; see the notes after them.", "structure": {"cell": {"a": 4.969, "c": 7.185}, "sites": [["Ni", "1a", 0, 0, 0], ["Ir", "2d", "1/3", "2/3", 0.3376], ["F", "3f", 0.6522, 0, 0.5], ["F", "6g", 0.0382, 0.3358, 0.1769]], "relaxed_in": "r²SCAN+U (U = 2.4 eV on Ni)", "starting_structure": "a calculated one, made by putting other elements into a structure from the Materials Project or the Crystallography Open Database and relaxing it with the learned potential PET-OMat"}, "values": {"magnetic_order": "ferrimagnetic", "kind_of_order_is_decided_in_this_method": true, "net_moment_μB_per_formula_unit": 1.0, "magnetisation_T": 0.076, "site_moments_μB": {"Ni": 1.75, "Ir": -0.25, "F1": -0.04}, "spin_polarisation_at_fermi_level_percent": 100, "whole_band_gap_of_the_insulating_spin_eV": 2.52, "with_spin_orbit": {"sizes_of_spin_moments_μB": {"Ni": 1.76, "Ir": 0.02}, "net_spin_moment_μB_per_formula_unit": 2.03}, "without_it_on_the_same_k_points": {"sizes_of_spin_moments_μB": {"Ni": 1.76, "Ir": 0.25}, "net_spin_moment_μB_per_formula_unit": 1.0}, "list_of_orders": [{"order": "parallel spins on Ni with Ir opposed", "energy_meV_per_magnetic_atom": -5.4}, {"order": "parallel spins", "energy_meV_per_magnetic_atom": 0}, {"order": "spins opposed in none of the Ni–Ni pairs at 4.97 Å and all at 7.19 Å", "energy_meV_per_magnetic_atom": 0.0}, {"order": "spins opposed in 2/3 of the Ni–Ni pairs at 4.97 Å and all at 7.19 Å", "energy_meV_per_magnetic_atom": 15.7}]}, "ground_state": {"method": "r²SCAN+U", "program": "The DFT code, and the DFT code for spin–orbit coupling, in r²SCAN's locally collinear form", "energy_above_hull_meV_per_atom": 56}, "notes_on_the_results": {"notes": ["By their coarse meshes of k-points, the list's energies can be several meV off.", "In r²SCAN the crystal comes out ferromagnetic instead.", "The pairs that F bridges at over 140° are Ir–F–Ni at 3.76 Å (142°), all opposed.", "This is the lowest state found from 16 collinear starts. The list's distances and energies, per Ni, are from rougher runs with fewer k-points, on the structure relaxed from parallel spins. With the full k-points, and relaxed only where that promised a gain, the best other state whose large spins aren't parallel lies 5.4 meV per Ni higher. The list leaves out further states, from +18.8 up.", "The electrons with a U may settle in several states, and this is the lowest that a search found in this cell.", "The ground state's Fermi level lies about 0.2 eV below a gap of about 1.9 eV, with 1 hole between them for every 12 atoms. It is a half-metal, with its gap in the minority spin.", "That build's U acts on slightly different orbitals, and its runs started from the ground state's moments, but not from its filling of the orbitals. The run with the coupling has a gap of 0.10 eV, and the ground state has none without it, where one under 0.05 eV counts as none.", "With spin–orbit coupling, Ir's spin density can point many ways within each atom, and r²SCAN has no unique form for that. The run with it takes the locally collinear form, which follows the spin's direction at each point. The gap and Ir's spin can depend strongly on that choice, and on the code. The projected form, which is the DFT code's default and takes only the spin along one axis, tends to give narrower gaps, and the multicollinear form wider ones. None is known to be the most accurate.", "The integral of the spin density's size, whatever its direction, is 2.84 μB per formula unit with the coupling and 2.92 without it.", "The crystal comes out as a metal with its U, which suits insulators: a U favours moments, and an order of charges or orbitals that would open a gap can be missed."]}}